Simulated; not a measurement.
{"material": "amorphous Nb₀.₉Ga₀.₁O₂.₄ on InGaAs₂", "family": "amorphous insulators on silicon, germanium and other cubic channels", "design": {"channel": "InGaAs2", "host": "Nb", "guest": "Ga", "share": 0.1, "nitrogen": 0}, "what": "one periodic stack of amorphous Nb₀.₉Ga₀.₁O₂.₄ and InGaAs₂(001), with two interfaces", "formula": "Ga28In24Nb36As40O108", "method": "A stack is periodic, with two abrupt interfaces on InGaAs₂(001), and has no native oxide, interlayer, hydrogen or fixed charge. Both of the channel's faces end in Ga and In. The insulator has just enough extra anions to take the electrons of the faces' cut bonds. The channel is an unstrained, ordered cell of eight atoms, and not a random alloy. The insulator was melted and quenched between the faces by the learned potential PET-MAD, with every mass set to 25 u, under restraints that keep the channel whole, its back bonds free of anions, the anions apart and the film unpolarised. Then r²SCAN relaxed it for up to about eight steps at one k-point, with the channel's inner planes held, and lined up the two sides by the potentials at their atoms. The insulator's edges are medians over 6 cells of the glass alone, which PET-MAD quenched and r²SCAN relaxed. They are from PBE0 with 1/ε∞ of exact exchange, in one snapshot of PET-MAD's zero-point and 300 K vibrations. The channel's edges are HSE06's at r²SCAN's lattice, with the valence edge raised as spin–orbit coupling raises r²SCAN's. The code is our DFT code, but for the channel's lattice and spin–orbit shift and the glass's ε∞, which are VASP's.", "check_against_measurements": {"summary": "This method failed its check, against internal photoemission from one group on 12 channels and photoemission from seven groups on silicon. Between channels, a change in the insulator's conduction edge over the channel's valence edge was 0.68 eV off (root mean square), where 0.5 was allowed and predicting no change gives 0.70. A change of insulator was 0.69 eV off for electrons, against 0.64, and 0.87 for holes, against 0.92. Without silica, both were about twice as far off as predicting no change. Against internal photoemission, the conduction edges of insulators other than silica lay 0.5 eV too low on silicon, on average, and 0.5 eV too high on germanium. Barriers for holes were 0.7 eV too high on average, and Al₂O₃'s and HfO₂'s on silicon 0.9 to 2.3 eV too high. Nine of the alloy channels weren't compared, SiGe among them. The channel's gap, which the barrier for electrons subtracts, is unchecked, as are the density, the permittivity and the bonds.", "properties": {}}, "caveats": ["The potential feels no long-range field, and it sets where the ions near the interface end up, and so the interface's dipole. Melting eight pairs again in r²SCAN moved their mean barriers by up to 0.7 eV, and the standard errors leave that out.", "A stack has a gap if r²SCAN gives it over 0.3 eV at its one k-point. The others are averaged in, and the mean is unsound if they are the majority.", "By our own rule, a cell is partly crystallised if its cations' strongest Bragg peak is over half a perfect crystal's. Glassy ones have 0.15 to 0.4 of it, and some lie between.", "The hybrid's gaps of these glasses can miss those of real films by about 2 eV either way. Silica's is 9.9 eV against a measured 8.9 (Afanas'ev and Stesmans, 2000)."], "this_stack": {"electron_barrier_ev": 1.781, "hole_barrier_ev": 3.106, "r2scan_gap_at_one_k_point_ev": 1.605}, "mean_of_all_stacks": {"electron_barrier_ev": 1.681, "hole_barrier_ev": 3.207, "percent_with_a_gap": 100.0}, "partly_crystallised": false, "strongest_bragg_peak_of_the_cations": 0.301, "mean_atom_of_the_channel_faces": {"bonds_to_insulator_anions": 2.375, "bonds_to_insulator_cations": 0.062, "bonds_along_the_face": 0.0, "share_with_under_four_bonds": 0.0}, "largest_force_left_ev_angstrom": 0.303, "quench_ps": 14.1, "structure_from_learned_potential": {"lattice_angstrom": [[11.782, 0.0, 0.0], [0.0, 11.782, 0.0], [0.0, 0.0, 36.356]], "sites_fractional": [["Ga", 0.9781, 0.9873, 0.3989], ["In", 0.2501, 0.2428, 0.4028], ["Ga", 0.9925, 0.4912, 0.4016], ["In", 0.2638, 0.789, 0.4072], ["Ga", 0.479, 0.9804, 0.4025], ["In", 0.7777, 0.2802, 0.4081], ["Ga", 0.5226, 0.5355, 0.406], ["In", 0.7433, 0.75, 0.4019], ["As", 0.1174, 0.3732, 0.3643], ["As", 0.392, 0.13, 0.3635], ["As", 0.1156, 0.8797, 0.3629], ["As", 0.3807, 0.6355, 0.3678], ["As", 0.6176, 0.3815, 0.3691], ["As", 0.8829, 0.1378, 0.3642], ["As", 0.6101, 0.8738, 0.3624], ["As", 0.888, 0.6288, 0.364], ["Ga", 0.0019, 0.2514, 0.3229], ["In", 0.2532, 0.0061, 0.3238], ["Ga", 0.0024, 0.7518, 0.3235], ["In", 0.2538, 0.5045, 0.3252], ["Ga", 0.5057, 0.2556, 0.3247], ["In", 0.7494, 0.0026, 0.3247], ["Ga", 0.4975, 0.7488, 0.3236], ["In", 0.7504, 0.5007, 0.3247], ["As", 0.1151, 0.125, 0.2836], ["As", 0.385, 0.375, 0.2836], ["As", 0.1151, 0.625, 0.2836], ["As", 0.385, 0.875, 0.2836], ["As", 0.6151, 0.125, 0.2836], ["As", 0.885, 0.375, 0.2836], ["As", 0.6151, 0.625, 0.2836], ["As", 0.885, 0.875, 0.2836], ["Ga", 0.0, 0.0, 0.243], ["In", 0.25, 0.25, 0.243], ["Ga", 0.0, 0.5, 0.243], ["In", 0.25, 0.75, 0.243], ["Ga", 0.5, 0.0, 0.243], ["In", 0.75, 0.25, 0.243], ["Ga", 0.5, 0.5, 0.243], ["In", 0.75, 0.75, 0.243], ["As", 0.1151, 0.375, 0.2025], ["As", 0.385, 0.125, 0.2025], ["As", 0.1151, 0.875, 0.2025], ["As", 0.385, 0.625, 0.2025], ["As", 0.6151, 0.375, 0.2025], ["As", 0.885, 0.125, 0.2025], ["As", 0.6151, 0.875, 0.2025], ["As", 0.885, 0.625, 0.2025], ["Ga", 0.0, 0.25, 0.162], ["In", 0.25, 0.0, 0.162], ["Ga", 0.0, 0.75, 0.162], ["In", 0.25, 0.5, 0.162], ["Ga", 0.5, 0.25, 0.162], ["In", 0.75, 0.0, 0.162], ["Ga", 0.5, 0.75, 0.162], ["In", 0.75, 0.5, 0.162], ["As", 0.1151, 0.125, 0.1215], ["As", 0.385, 0.375, 0.1215], ["As", 0.1151, 0.625, 0.1215], ["As", 0.385, 0.875, 0.1215], ["As", 0.6151, 0.125, 0.1215], ["As", 0.885, 0.375, 0.1215], ["As", 0.6151, 0.625, 0.1215], ["As", 0.885, 0.875, 0.1215], ["Ga", 0.9875, 0.0081, 0.0827], ["In", 0.2499, 0.2509, 0.0813], ["Ga", 0.9987, 0.5002, 0.0809], ["In", 0.2498, 0.7487, 0.0806], ["Ga", 0.4987, 0.0082, 0.0813], ["In", 0.7483, 0.252, 0.0795], ["Ga", 0.496, 0.5045, 0.0827], ["In", 0.7516, 0.7527, 0.0806], ["As", 0.1181, 0.3776, 0.0417], ["As", 0.3836, 0.1312, 0.0384], ["As", 0.1055, 0.8801, 0.0449], ["As", 0.3884, 0.6248, 0.0414], ["As", 0.6044, 0.3862, 0.0405], ["As", 0.8617, 0.1061, 0.0412], ["As", 0.6195, 0.8884, 0.0424], ["As", 0.8768, 0.6202, 0.0385], ["Ga", 0.9977, 0.2296, 0.0136], ["In", 0.25, 0.986, 0.0054], ["Ga", 0.0232, 0.7298, 0.0072], ["In", 0.2611, 0.4945, 0.0003], ["Ga", 0.4702, 0.2865, 0.9996], ["In", 0.7153, 0.9735, 0.982], ["Ga", 0.4926, 0.7737, 0.0048], ["In", 0.7069, 0.5321, 0.9981], ["O", 0.7108, 0.5821, 0.705], ["Nb", 0.5078, 0.0294, 0.5602], ["Nb", 0.9419, 0.8994, 0.9335], ["O", 0.1498, 0.6473, 0.9914], ["Nb", 0.6383, 0.1095, 0.4767], ["Nb", 0.5332, 0.3886, 0.86], ["Nb", 0.5472, 0.3065, 0.5454], ["O", 0.9657, 0.8348, 0.501], ["O", 0.4629, 0.0566, 0.9264], ["O", 0.4437, 0.276, 0.8927], ["O", 0.0158, 0.4529, 0.8298], ["O", 0.0545, 0.0006, 0.9161], ["O", 0.9548, 0.4466, 0.5975], ["O", 0.7065, 0.1095, 0.7818], ["O", 0.1768, 0.1081, 0.4298], ["O", 0.6239, 0.6348, 0.428], ["Nb", 0.1911, 0.1158, 0.5549], ["Nb", 0.9067, 0.4731, 0.4805], ["Nb", 0.5877, 0.0762, 0.7511], ["O", 0.3957, 0.8305, 0.8206], ["O", 0.2432, 0.24, 0.9214], ["Nb", 0.4343, 0.9864, 0.833], ["Nb", 0.3934, 0.9074, 0.9362], ["Nb", 0.3879, 0.2082, 0.6213], ["O", 0.6502, 0.2558, 0.8792], ["O", 0.2493, 0.4867, 0.6778], ["Nb", 0.8625, 0.9001, 0.4691], ["Nb", 0.0191, 0.3624, 0.5592], ["Nb", 0.5071, 0.3584, 0.7735], ["O", 0.7674, 0.8186, 0.9525], ["O", 0.5272, 0.6653, 0.847], ["O", 0.3771, 0.2724, 0.6696], ["O", 0.2274, 0.4215, 0.8745], ["O", 0.8297, 0.8169, 0.7035], ["O", 0.8798, 0.6912, 0.6382], ["O", 0.6562, 0.4013, 0.5484], ["Nb", 0.1207, 0.1433, 0.935], ["O", 0.6209, 0.8809, 0.8966], ["O", 0.7711, 0.0038, 0.4908], ["O", 0.8776, 0.4146, 0.4283], ["O", 0.8065, 0.2919, 0.8231], ["O", 0.5452, 0.8838, 0.9621], ["Nb", 0.6005, 0.7319, 0.5675], ["O", 0.3572, 0.8423, 0.987], ["O", 0.9132, 0.632, 0.746], ["O", 0.1422, 0.426, 0.5437], ["O", 0.2452, 0.1875, 0.6012], ["O", 0.8802, 0.3933, 0.8878], ["O", 0.1519, 0.7485, 0.5286], ["Nb", 0.0113, 0.53, 0.7757], ["O", 0.0387, 0.5399, 0.4479], ["O", 0.2112, 0.178, 0.5081], ["O", 0.4594, 0.7464, 0.9162], ["O", 0.4514, 0.479, 0.8934], ["Nb", 0.0703, 0.88, 0.5434], ["Ga", 0.752, 0.5443, 0.7528], ["O", 0.7652, 0.5322, 0.4835], ["O", 0.3801, 0.8959, 0.4272], ["O", 0.1289, 0.6114, 0.8035], ["O", 0.561, 0.0015, 0.5133], ["O", 0.4141, 0.3885, 0.5235], ["O", 0.147, 0.7493, 0.4492], ["O", 0.6384, 0.9993, 0.7075], ["O", 0.0768, 0.6264, 0.8875], ["Nb", 0.8523, 0.4415, 0.841], ["Nb", 0.7039, 0.1808, 0.832], ["Nb", 0.7268, 0.9315, 0.8646], ["O", 0.2546, 0.5251, 0.9394], ["Nb", 0.6891, 0.6574, 0.8364], ["O", 0.2854, 0.6388, 0.857], ["O", 0.6718, 0.4703, 0.8489], ["O", 0.2874, 0.3304, 0.4507], ["O", 0.3329, 0.0888, 0.8281], ["Ga", 0.8877, 0.5269, 0.6329], ["O", 0.5568, 0.2314, 0.4964], ["O", 0.4632, 0.4922, 0.4512], ["O", 0.5711, 0.6407, 0.6071], ["O", 0.8535, 0.4633, 0.7828], ["O", 0.9067, 0.3177, 0.9848], ["O", 0.7324, 0.5016, 0.6352], ["O", 0.6193, 0.7589, 0.6683], ["O", 0.7787, 0.4787, 0.9502], ["O", 0.5256, 0.8704, 0.5763], ["O", 0.0127, 0.7675, 0.9547], ["O", 0.861, 0.8824, 0.8886], ["O", 0.6896, 0.6643, 0.8959], ["O", 0.4985, 0.5093, 0.6719], ["O", 0.7593, 0.7719, 0.4631], ["O", 0.084, 0.4417, 0.7475], ["Nb", 0.3718, 0.4219, 0.6903], ["O", 0.8409, 0.6043, 0.843], ["Nb", 0.6309, 0.5896, 0.6602], ["O", 0.9112, 0.3683, 0.519], ["O", 0.6027, 0.1576, 0.5643], ["O", 0.4967, 0.9898, 0.7796], ["Nb", 0.4016, 0.7412, 0.8646], ["O", 0.9545, 0.5282, 0.6776], ["O", 0.8022, 0.0745, 0.8529], ["O", 0.1098, 0.1448, 0.9863], ["O", 0.5947, 0.6633, 0.9779], ["O", 0.5836, 0.6761, 0.5189], ["O", 0.0222, 0.2591, 0.4655], ["O", 0.3661, 0.0854, 0.5503], ["Ga", 0.6653, 0.6504, 0.4773], ["O", 0.568, 0.2478, 0.9621], ["Nb", 0.3497, 0.4369, 0.4804], ["Nb", 0.6345, 0.7498, 0.9329], ["O", 0.0223, 0.5072, 0.9472], ["Nb", 0.7129, 0.8797, 0.679], ["O", 0.0116, 0.2447, 0.9255], ["O", 0.6295, 0.4286, 0.7568], ["O", 0.2402, 0.7665, 0.9248], ["O", 0.3852, 0.4085, 0.7428], ["O", 0.7508, 0.765, 0.5711], ["Nb", 0.1183, 0.6515, 0.4867], ["O", 0.7769, 0.9189, 0.6347], ["O", 0.979, 0.5913, 0.5084], ["O", 0.5709, 0.0592, 0.4348], ["Nb", 0.3274, 0.3793, 0.9145], ["O", 0.0579, 0.2067, 0.567], ["O", 0.2486, 0.5619, 0.4869], ["O", 0.895, 0.9889, 0.9701], ["O", 0.3789, 0.9095, 0.8812], ["O", 0.6979, 0.075, 0.9334], ["O", 0.3684, 0.37, 0.9704], ["O", 0.5155, 0.2135, 0.7436], ["O", 0.7503, 0.2017, 0.4566], ["Nb", 0.0929, 0.131, 0.4722], ["Nb", 0.1497, 0.5479, 0.8512], ["O", 0.587, 0.0426, 0.8497], ["O", 0.1846, 0.9599, 0.5705], ["O", 0.7174, 0.8202, 0.8288], ["O", 0.5587, 0.2603, 0.816], ["O", 0.0657, 0.0292, 0.5196], ["O", 0.9827, 0.0133, 0.4504], ["O", 0.6789, 0.6334, 0.7871], ["O", 0.9709, 0.8584, 0.5807], ["O", 0.4621, 0.3149, 0.5936], ["O", 0.4675, 0.0776, 0.6182], ["O", 0.8609, 0.8878, 0.4141], ["Ga", 0.8514, 0.8084, 0.607], ["Nb", 0.9138, 0.4023, 0.9414], ["O", 0.4527, 0.4369, 0.8175], ["Nb", 0.9424, 0.679, 0.6945], ["O", 0.2626, 0.0007, 0.9484], ["Nb", 0.1497, 0.652, 0.9374], ["Nb", 0.5761, 0.1639, 0.9201], ["O", 0.0755, 0.7354, 0.6951]]}, "structure_after_r2scan": {"lattice_angstrom": [[11.782, 0.0, 0.0], [0.0, 11.782, 0.0], [0.0, 0.0, 36.356]], "sites_fractional": [["Ga", 0.9859, 0.9945, 0.4054], ["In", 0.2384, 0.2309, 0.4034], ["Ga", 0.9926, 0.4779, 0.4001], ["In", 0.2578, 0.7773, 0.4081], ["Ga", 0.4714, 0.9731, 0.4015], ["In", 0.7665, 0.2742, 0.4064], ["Ga", 0.5213, 0.5298, 0.4046], ["In", 0.7449, 0.7532, 0.4029], ["As", 0.1175, 0.3662, 0.3625], ["As", 0.3869, 0.1266, 0.3638], ["As", 0.1101, 0.877, 0.3656], ["As", 0.3784, 0.6314, 0.3677], ["As", 0.6138, 0.3793, 0.3669], ["As", 0.8841, 0.1324, 0.3659], ["As", 0.6089, 0.8717, 0.3624], ["As", 0.8885, 0.6265, 0.3658], ["Ga", 0.9978, 0.2469, 0.3227], ["In", 0.2479, 0.0002, 0.3247], ["Ga", 0.0009, 0.7511, 0.3243], ["In", 0.2523, 0.5024, 0.3249], ["Ga", 0.5014, 0.2524, 0.3242], ["In", 0.7495, 0.0018, 0.3254], ["Ga", 0.496, 0.7466, 0.3237], ["In", 0.7512, 0.501, 0.3249], ["As", 0.1151, 0.125, 0.2836], ["As", 0.385, 0.375, 0.2836], ["As", 0.1151, 0.625, 0.2836], ["As", 0.385, 0.875, 0.2836], ["As", 0.6151, 0.125, 0.2836], ["As", 0.885, 0.375, 0.2836], ["As", 0.6151, 0.625, 0.2836], ["As", 0.885, 0.875, 0.2836], ["Ga", 0.0, 0.0, 0.243], ["In", 0.25, 0.25, 0.243], ["Ga", 0.0, 0.5, 0.243], ["In", 0.25, 0.75, 0.243], ["Ga", 0.5, 0.0, 0.243], ["In", 0.75, 0.25, 0.243], ["Ga", 0.5, 0.5, 0.243], ["In", 0.75, 0.75, 0.243], ["As", 0.1151, 0.375, 0.2025], ["As", 0.385, 0.125, 0.2025], ["As", 0.1151, 0.875, 0.2025], ["As", 0.385, 0.625, 0.2025], ["As", 0.6151, 0.375, 0.2025], ["As", 0.885, 0.125, 0.2025], ["As", 0.6151, 0.875, 0.2025], ["As", 0.885, 0.625, 0.2025], ["Ga", 0.0, 0.25, 0.162], ["In", 0.25, 0.0, 0.162], ["Ga", 0.0, 0.75, 0.162], ["In", 0.25, 0.5, 0.162], ["Ga", 0.5, 0.25, 0.162], ["In", 0.75, 0.0, 0.162], ["Ga", 0.5, 0.75, 0.162], ["In", 0.75, 0.5, 0.162], ["As", 0.1151, 0.125, 0.1215], ["As", 0.385, 0.375, 0.1215], ["As", 0.1151, 0.625, 0.1215], ["As", 0.385, 0.875, 0.1215], ["As", 0.6151, 0.125, 0.1215], ["As", 0.885, 0.375, 0.1215], ["As", 0.6151, 0.625, 0.1215], ["As", 0.885, 0.875, 0.1215], ["Ga", 0.9913, 0.0025, 0.0813], ["In", 0.2543, 0.2464, 0.0805], ["Ga", 0.0027, 0.4959, 0.0801], ["In", 0.2527, 0.7454, 0.0801], ["Ga", 0.5026, 0.004, 0.0809], ["In", 0.7532, 0.2461, 0.0796], ["Ga", 0.4984, 0.5017, 0.0823], ["In", 0.7584, 0.7459, 0.0805], ["As", 0.1205, 0.3709, 0.0401], ["As", 0.3894, 0.1248, 0.0368], ["As", 0.109, 0.8711, 0.0414], ["As", 0.3895, 0.6184, 0.0401], ["As", 0.61, 0.3815, 0.0411], ["As", 0.8633, 0.1002, 0.0397], ["As", 0.6244, 0.8805, 0.0432], ["As", 0.8863, 0.6171, 0.0363], ["Ga", 0.0009, 0.2225, 0.0117], ["In", 0.2559, 0.9788, 0.0031], ["Ga", 0.0381, 0.7172, 0.002], ["In", 0.264, 0.4861, 0.9981], ["Ga", 0.4794, 0.2813, 0.9992], ["In", 0.7285, 0.9585, 0.9835], ["Ga", 0.5, 0.7644, 0.0045], ["In", 0.7158, 0.524, 0.9984], ["O", 0.7381, 0.5442, 0.7026], ["Nb", 0.5197, 0.0109, 0.5597], ["Nb", 0.9426, 0.8798, 0.9315], ["O", 0.1587, 0.6317, 0.9844], ["Nb", 0.6275, 0.1043, 0.4758], ["Nb", 0.5277, 0.3622, 0.8568], ["Nb", 0.5319, 0.2907, 0.5463], ["O", 0.9461, 0.8428, 0.5098], ["O", 0.4805, 0.0542, 0.931], ["O", 0.4517, 0.2546, 0.8943], ["O", 0.0107, 0.4258, 0.8262], ["O", 0.0534, 0.9859, 0.9148], ["O", 0.971, 0.4181, 0.5856], ["O", 0.7009, 0.0819, 0.7794], ["O", 0.1337, 0.1093, 0.4273], ["O", 0.6094, 0.6429, 0.4253], ["Nb", 0.2054, 0.0848, 0.5558], ["Nb", 0.8886, 0.4761, 0.4768], ["Nb", 0.5838, 0.0376, 0.7494], ["O", 0.363, 0.8138, 0.8246], ["O", 0.2471, 0.2191, 0.9212], ["Nb", 0.4336, 0.9649, 0.8315], ["Nb", 0.4135, 0.907, 0.9366], ["Nb", 0.3873, 0.1597, 0.6195], ["O", 0.6537, 0.2338, 0.8768], ["O", 0.2802, 0.4555, 0.6672], ["Nb", 0.8516, 0.8955, 0.4729], ["Nb", 0.0293, 0.3512, 0.5429], ["Nb", 0.4948, 0.3225, 0.7706], ["O", 0.7771, 0.8046, 0.9498], ["O", 0.5158, 0.6629, 0.8487], ["O", 0.3885, 0.2314, 0.6668], ["O", 0.236, 0.3821, 0.8706], ["O", 0.8357, 0.7732, 0.7015], ["O", 0.8506, 0.6439, 0.6338], ["O", 0.6358, 0.3905, 0.5503], ["Nb", 0.1172, 0.1288, 0.9328], ["O", 0.6335, 0.8772, 0.8976], ["O", 0.7544, 0.9995, 0.4921], ["O", 0.8763, 0.4021, 0.4262], ["O", 0.7974, 0.2785, 0.8183], ["O", 0.5606, 0.8734, 0.9634], ["Nb", 0.6141, 0.7099, 0.5655], ["O", 0.3672, 0.8353, 0.9851], ["O", 0.9859, 0.6072, 0.7384], ["O", 0.1179, 0.4566, 0.5224], ["O", 0.2369, 0.122, 0.6083], ["O", 0.8691, 0.3764, 0.8849], ["O", 0.1348, 0.7198, 0.5274], ["Nb", 0.0217, 0.4798, 0.768], ["O", 0.0453, 0.5111, 0.4471], ["O", 0.2404, 0.1151, 0.5045], ["O", 0.466, 0.7421, 0.9174], ["O", 0.4465, 0.4574, 0.889], ["Nb", 0.0694, 0.8523, 0.546], ["Ga", 0.7297, 0.5067, 0.7511], ["O", 0.742, 0.521, 0.4767], ["O", 0.3674, 0.895, 0.4263], ["O", 0.1636, 0.5252, 0.7931], ["O", 0.5408, 0.988, 0.5108], ["O", 0.4027, 0.3768, 0.5245], ["O", 0.1454, 0.7261, 0.4507], ["O", 0.6417, 0.9559, 0.7083], ["O", 0.0861, 0.5853, 0.8791], ["Nb", 0.8546, 0.4263, 0.8372], ["Nb", 0.7035, 0.16, 0.8286], ["Nb", 0.7296, 0.9092, 0.8607], ["O", 0.2494, 0.4984, 0.9357], ["Nb", 0.6703, 0.633, 0.8347], ["O", 0.2924, 0.6038, 0.8499], ["O", 0.6563, 0.4515, 0.8468], ["O", 0.2825, 0.3157, 0.4513], ["O", 0.3439, 0.0772, 0.826], ["Ga", 0.9016, 0.4851, 0.6245], ["O", 0.5413, 0.221, 0.4966], ["O", 0.4793, 0.4647, 0.4489], ["O", 0.6017, 0.6136, 0.6057], ["O", 0.8522, 0.4562, 0.7778], ["O", 0.912, 0.3081, 0.9811], ["O", 0.7514, 0.4445, 0.6327], ["O", 0.6259, 0.7157, 0.67], ["O", 0.7775, 0.4679, 0.949], ["O", 0.5472, 0.8515, 0.5746], ["O", 0.0241, 0.7487, 0.9483], ["O", 0.8647, 0.8669, 0.8855], ["O", 0.6849, 0.6499, 0.894], ["O", 0.53, 0.4671, 0.6684], ["O", 0.7523, 0.7656, 0.4641], ["O", 0.0603, 0.3694, 0.7407], ["Nb", 0.3947, 0.3846, 0.6835], ["O", 0.8273, 0.5829, 0.8409], ["Nb", 0.6601, 0.5491, 0.6553], ["O", 0.889, 0.3726, 0.5153], ["O", 0.611, 0.1382, 0.5617], ["O", 0.4958, 0.95, 0.7787], ["Nb", 0.3806, 0.7277, 0.868], ["O", 0.9809, 0.5006, 0.6664], ["O", 0.8023, 0.0547, 0.8496], ["O", 0.1085, 0.1327, 0.9839], ["O", 0.6034, 0.6541, 0.9777], ["O", 0.5774, 0.6604, 0.5178], ["O", 0.04, 0.2443, 0.4899], ["O", 0.378, 0.0894, 0.558], ["Ga", 0.651, 0.6462, 0.4742], ["O", 0.5829, 0.2545, 0.9617], ["Nb", 0.3586, 0.4221, 0.4777], ["Nb", 0.6388, 0.7371, 0.9319], ["O", 0.0177, 0.4992, 0.9416], ["Nb", 0.7162, 0.8378, 0.6789], ["O", 0.0129, 0.2328, 0.922], ["O", 0.6214, 0.3893, 0.7545], ["O", 0.2451, 0.7229, 0.9079], ["O", 0.3855, 0.3751, 0.7362], ["O", 0.7643, 0.744, 0.5646], ["Nb", 0.1184, 0.6164, 0.4847], ["O", 0.7738, 0.879, 0.6335], ["O", 0.9532, 0.6066, 0.4981], ["O", 0.5625, 0.0524, 0.434], ["Nb", 0.3325, 0.3546, 0.9143], ["O", 0.1105, 0.2201, 0.5596], ["O", 0.2699, 0.5539, 0.4795], ["O", 0.908, 0.9618, 0.9716], ["O", 0.3913, 0.904, 0.8826], ["O", 0.7129, 0.0716, 0.9381], ["O", 0.3739, 0.3588, 0.9693], ["O", 0.5063, 0.174, 0.7436], ["O", 0.7367, 0.1986, 0.4555], ["Nb", 0.098, 0.1103, 0.4789], ["Nb", 0.1705, 0.504, 0.8443], ["O", 0.5896, 0.0157, 0.8446], ["O", 0.2008, 0.925, 0.5673], ["O", 0.7111, 0.7926, 0.8266], ["O", 0.555, 0.2326, 0.8147], ["O", 0.0658, 0.0179, 0.5268], ["O", 0.9774, 0.005, 0.458], ["O", 0.6613, 0.6016, 0.7853], ["O", 0.9857, 0.8242, 0.5871], ["O", 0.4504, 0.2819, 0.594], ["O", 0.4842, 0.0411, 0.6189], ["O", 0.8622, 0.8889, 0.4182], ["Ga", 0.8524, 0.7731, 0.6057], ["Nb", 0.9094, 0.3912, 0.9377], ["O", 0.4401, 0.4023, 0.8138], ["Nb", 0.9538, 0.6451, 0.6876], ["O", 0.2718, 0.9857, 0.9459], ["Nb", 0.1449, 0.6221, 0.9289], ["Nb", 0.5947, 0.1597, 0.9225], ["O", 0.0619, 0.7297, 0.6729]]}, "definitions": "The barrier for holes is the channel's valence edge less the insulator's, and that for electrons is the insulator's conduction edge less the channel's. By our own rule, the glass's valence edge passes over one filled level for every 20 anions, which in oxides usually puts it 0.2 to 0.7 eV under the highest, and with nitrogen can put it further. Its conduction edge passes over up to as many empty levels that are spread over fewer than ten atoms.", "run_times": ["r²SCAN and HSE06 on the channel's crystal in our DFT code (8 atoms): 279 s on 16 vCPUs (AMD EPYC).", "melt, quench and vibrations of the glass with PET-MAD, 6 runs (102 atoms): 2,081 to 2,597 s each on 4 vCPUs (AMD EPYC).", "r²SCAN relaxation of the glass in our DFT code, 6 runs (102 atoms): 242 to 1,016 s each on 16 vCPUs (AMD EPYC, Intel Xeon).", "levels of the glass in our DFT code, once with HSE06 and twice with dielectric-dependent PBE0, 6 runs (102 atoms): 358 to 429 s each on 16 vCPUs (AMD EPYC).", "melt and quench of the insulator on the channel with PET-MAD, 10 runs (236 atoms): 868 to 1,286 s each on 16 vCPUs (AMD EPYC).", "r²SCAN relaxation of the stack in our DFT code, 10 runs (236 atoms): 397 to 866 s each on 16 vCPUs (AMD EPYC, Intel Xeon)."]}